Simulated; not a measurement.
{"material": "amorphous Ti₀.₈Ga₀.₂O₁.₉ on GaAs", "family": "amorphous insulators on silicon, germanium and other cubic channels", "design": {"channel": "GaAs", "host": "Ti", "guest": "Ga", "share": 0.2, "nitrogen": 0}, "what": "one periodic stack of amorphous Ti₀.₈Ga₀.₂O₁.₉ and GaAs(001), with two interfaces", "formula": "Ga58Ti40As40O107", "method": "A stack is periodic, with two abrupt interfaces on GaAs(001), and has no native oxide, interlayer, hydrogen or fixed charge. Both of the channel's faces end in Ga. The insulator has just enough extra anions to take the electrons of the faces' cut bonds. The insulator was melted and quenched between the faces by the learned potential PET-MAD, with every mass set to 25 u, under restraints that keep the channel whole, its back bonds free of anions, the anions apart and the film unpolarised. Then r²SCAN relaxed it for up to about eight steps at one k-point, with the channel's inner planes held, and lined up the two sides by the potentials at their atoms. The insulator's edges are medians over 6 cells of the glass alone, which PET-MAD quenched and r²SCAN relaxed. They are from PBE0 with 1/ε∞ of exact exchange, in one snapshot of PET-MAD's zero-point and 300 K vibrations. The channel's edges are HSE06's at r²SCAN's lattice, with the valence edge raised as spin–orbit coupling raises r²SCAN's. The code is our DFT code, but for the channel's lattice and spin–orbit shift and the glass's ε∞, which are VASP's.", "check_against_measurements": {"summary": "This method failed its check, against internal photoemission from one group on 12 channels and photoemission from seven groups on silicon. Between channels, a change in the insulator's conduction edge over the channel's valence edge was 0.68 eV off (root mean square), where 0.5 was allowed and predicting no change gives 0.70. A change of insulator was 0.69 eV off for electrons, against 0.64, and 0.87 for holes, against 0.92. Without silica, both were about twice as far off as predicting no change. Against internal photoemission, the conduction edges of insulators other than silica lay 0.5 eV too low on silicon, on average, and 0.5 eV too high on germanium. Barriers for holes were 0.7 eV too high on average, and Al₂O₃'s and HfO₂'s on silicon 0.9 to 2.3 eV too high. Nine of the alloy channels weren't compared, SiGe among them. The channel's gap, which the barrier for electrons subtracts, is unchecked, as are the density, the permittivity and the bonds.", "properties": {}}, "caveats": ["The potential feels no long-range field, and it sets where the ions near the interface end up, and so the interface's dipole. Melting eight pairs again in r²SCAN moved their mean barriers by up to 0.7 eV, and the standard errors leave that out.", "A stack has a gap if r²SCAN gives it over 0.3 eV at its one k-point. The others are averaged in, and the mean is unsound if they are the majority.", "By our own rule, a cell is partly crystallised if its cations' strongest Bragg peak is over half a perfect crystal's. Glassy ones have 0.15 to 0.4 of it, and some lie between.", "The hybrid's gaps of these glasses can miss those of real films by about 2 eV either way. Silica's is 9.9 eV against a measured 8.9 (Afanas'ev and Stesmans, 2000)."], "this_stack": {"electron_barrier_ev": 0.384, "hole_barrier_ev": 3.217, "r2scan_gap_at_one_k_point_ev": 0.834}, "mean_of_all_stacks": {"electron_barrier_ev": 0.696, "hole_barrier_ev": 2.906, "percent_with_a_gap": 90.0}, "partly_crystallised": false, "strongest_bragg_peak_of_the_cations": 0.159, "mean_atom_of_the_channel_faces": {"bonds_to_insulator_anions": 2.062, "bonds_to_insulator_cations": 0.125, "bonds_along_the_face": 0.0, "share_with_under_four_bonds": 0.0}, "largest_force_left_ev_angstrom": 0.127, "quench_ps": 13.8, "structure_from_learned_potential": {"lattice_angstrom": [[11.336, 0.0, 0.0], [0.0, 11.336, 0.0], [0.0, 0.0, 32.635]], "sites_fractional": [["Ga", 0.0141, 0.022, 0.4305], ["Ga", 0.2253, 0.2426, 0.423], ["Ga", 0.0383, 0.5226, 0.4333], ["Ga", 0.2301, 0.7535, 0.4422], ["Ga", 0.4669, 0.9598, 0.4253], ["Ga", 0.7533, 0.2636, 0.435], ["Ga", 0.4916, 0.5295, 0.436], ["Ga", 0.726, 0.7141, 0.4423], ["As", 0.1185, 0.3812, 0.3834], ["As", 0.3722, 0.1213, 0.389], ["As", 0.1198, 0.8727, 0.392], ["As", 0.3647, 0.6367, 0.3894], ["As", 0.6093, 0.3752, 0.3954], ["As", 0.8694, 0.1305, 0.3901], ["As", 0.6312, 0.863, 0.3924], ["As", 0.8774, 0.6251, 0.3963], ["Ga", 0.9939, 0.2481, 0.3451], ["Ga", 0.2457, 0.9951, 0.3468], ["Ga", 0.9951, 0.7484, 0.3486], ["Ga", 0.256, 0.5051, 0.3459], ["Ga", 0.5017, 0.2502, 0.3477], ["Ga", 0.7473, 0.9979, 0.3484], ["Ga", 0.5004, 0.7461, 0.3474], ["Ga", 0.7477, 0.4951, 0.3514], ["As", 0.125, 0.125, 0.304], ["As", 0.375, 0.375, 0.304], ["As", 0.125, 0.625, 0.304], ["As", 0.375, 0.875, 0.304], ["As", 0.625, 0.125, 0.304], ["As", 0.875, 0.375, 0.304], ["As", 0.625, 0.625, 0.304], ["As", 0.875, 0.875, 0.304], ["Ga", 0.0, 0.0, 0.2605], ["Ga", 0.25, 0.25, 0.2605], ["Ga", 0.0, 0.5, 0.2605], ["Ga", 0.25, 0.75, 0.2605], ["Ga", 0.5, 0.0, 0.2605], ["Ga", 0.75, 0.25, 0.2605], ["Ga", 0.5, 0.5, 0.2605], ["Ga", 0.75, 0.75, 0.2605], ["As", 0.125, 0.375, 0.2171], ["As", 0.375, 0.125, 0.2171], ["As", 0.125, 0.875, 0.2171], ["As", 0.375, 0.625, 0.2171], ["As", 0.625, 0.375, 0.2171], ["As", 0.875, 0.125, 0.2171], ["As", 0.625, 0.875, 0.2171], ["As", 0.875, 0.625, 0.2171], ["Ga", 0.0, 0.25, 0.1737], ["Ga", 0.25, 0.0, 0.1737], ["Ga", 0.0, 0.75, 0.1737], ["Ga", 0.25, 0.5, 0.1737], ["Ga", 0.5, 0.25, 0.1737], ["Ga", 0.75, 0.0, 0.1737], ["Ga", 0.5, 0.75, 0.1737], ["Ga", 0.75, 0.5, 0.1737], ["As", 0.125, 0.125, 0.1303], ["As", 0.375, 0.375, 0.1303], ["As", 0.125, 0.625, 0.1303], ["As", 0.375, 0.875, 0.1303], ["As", 0.625, 0.125, 0.1303], ["As", 0.875, 0.375, 0.1303], ["As", 0.625, 0.625, 0.1303], ["As", 0.875, 0.875, 0.1303], ["Ga", 0.0072, 0.9995, 0.0874], ["Ga", 0.2484, 0.2509, 0.0821], ["Ga", 0.9987, 0.4993, 0.0846], ["Ga", 0.2511, 0.7461, 0.0866], ["Ga", 0.4961, 0.0005, 0.0882], ["Ga", 0.7516, 0.2538, 0.0869], ["Ga", 0.5015, 0.4951, 0.0869], ["Ga", 0.7525, 0.748, 0.0874], ["As", 0.1223, 0.3852, 0.037], ["As", 0.3791, 0.1115, 0.0387], ["As", 0.1301, 0.875, 0.0431], ["As", 0.3788, 0.619, 0.0454], ["As", 0.6262, 0.3741, 0.0406], ["As", 0.8853, 0.1324, 0.0471], ["As", 0.6213, 0.8723, 0.0486], ["As", 0.8708, 0.6266, 0.0401], ["Ga", 0.998, 0.2489, 0.9963], ["Ga", 0.2989, 0.9376, 0.9974], ["Ga", 0.9728, 0.7845, 0.0023], ["Ga", 0.2397, 0.5354, 0.996], ["Ga", 0.5379, 0.2111, 0.0003], ["Ga", 0.7502, 0.0029, 0.0132], ["Ga", 0.5075, 0.7417, 0.0035], ["Ga", 0.7171, 0.5293, 0.9971], ["O", 0.508, 0.5087, 0.568], ["O", 0.1566, 0.8097, 0.4918], ["O", 0.6729, 0.1247, 0.9818], ["Ti", 0.6089, 0.3121, 0.8624], ["O", 0.941, 0.4142, 0.6853], ["O", 0.0691, 0.0329, 0.8845], ["O", 0.607, 0.6381, 0.974], ["O", 0.7982, 0.631, 0.8795], ["Ti", 0.916, 0.3836, 0.5042], ["O", 0.7414, 0.9435, 0.6768], ["O", 0.126, 0.1314, 0.4485], ["O", 0.8634, 0.5644, 0.6416], ["O", 0.5077, 0.0024, 0.4796], ["O", 0.0967, 0.5993, 0.6237], ["Ti", 0.0126, 0.5719, 0.6776], ["O", 0.2046, 0.7479, 0.5776], ["Ga", 0.1572, 0.779, 0.938], ["Ti", 0.4823, 0.3842, 0.5242], ["O", 0.9513, 0.6615, 0.7267], ["Ga", 0.8919, 0.4303, 0.9189], ["O", 0.0439, 0.4659, 0.4881], ["O", 0.5008, 0.8913, 0.7706], ["Ti", 0.162, 0.0852, 0.9255], ["Ti", 0.6069, 0.9278, 0.6395], ["Ti", 0.6891, 0.5017, 0.5609], ["O", 0.0347, 0.8804, 0.5783], ["O", 0.6628, 0.7848, 0.828], ["O", 0.8565, 0.297, 0.6128], ["Ti", 0.7057, 0.8122, 0.5368], ["O", 0.1848, 0.593, 0.4507], ["O", 0.2341, 0.5249, 0.5439], ["O", 0.7249, 0.9796, 0.5232], ["O", 0.5661, 0.6282, 0.7693], ["O", 0.6714, 0.4361, 0.6126], ["Ti", 0.8471, 0.8819, 0.9282], ["Ti", 0.7856, 0.7018, 0.6254], ["O", 0.7378, 0.2859, 0.6879], ["Ti", 0.4635, 0.2766, 0.784], ["O", 0.7486, 0.4769, 0.7328], ["O", 0.4961, 0.2386, 0.4967], ["Ti", 0.4312, 0.0187, 0.7437], ["O", 0.7618, 0.507, 0.9419], ["Ti", 0.6686, 0.6429, 0.9153], ["O", 0.0852, 0.141, 0.968], ["O", 0.1711, 0.6717, 0.979], ["O", 0.372, 0.8416, 0.4535], ["O", 0.8157, 0.6011, 0.8015], ["O", 0.3576, 0.6746, 0.621], ["O", 0.813, 0.2774, 0.7844], ["O", 0.6678, 0.6971, 0.6596], ["O", 0.7453, 0.8733, 0.5983], ["Ti", 0.4884, 0.4293, 0.6184], ["O", 0.736, 0.177, 0.4856], ["O", 0.8434, 0.889, 0.9883], ["O", 0.6345, 0.4113, 0.5165], ["Ti", 0.8666, 0.1217, 0.7753], ["O", 0.4757, 0.3811, 0.885], ["O", 0.7304, 0.662, 0.5714], ["O", 0.9711, 0.0665, 0.8095], ["O", 0.3032, 0.4381, 0.6189], ["Ti", 0.8339, 0.429, 0.8169], ["O", 0.1178, 0.5208, 0.717], ["O", 0.9643, 0.4432, 0.7734], ["O", 0.9015, 0.8543, 0.8707], ["Ti", 0.0539, 0.5769, 0.7637], ["Ti", 0.3596, 0.8361, 0.6008], ["O", 0.4245, 0.4218, 0.8078], ["O", 0.311, 0.1546, 0.6206], ["O", 0.8996, 0.0754, 0.5692], ["Ti", 0.2443, 0.2888, 0.5987], ["Ti", 0.804, 0.3949, 0.6485], ["O", 0.0385, 0.5012, 0.9179], ["O", 0.4146, 0.1107, 0.6926], ["O", 0.162, 0.1038, 0.6837], ["Ga", 0.4371, 0.8699, 0.5042], ["O", 0.4044, 0.4751, 0.4831], ["Ti", 0.9035, 0.8275, 0.7462], ["Ti", 0.2451, 0.7758, 0.7158], ["O", 0.935, 0.8065, 0.7978], ["O", 0.7465, 0.7724, 0.7374], ["O", 0.9734, 0.2278, 0.5137], ["Ti", 0.3604, 0.3279, 0.9247], ["Ti", 0.4816, 0.1514, 0.6092], ["Ga", 0.7759, 0.1776, 0.9402], ["O", 0.3019, 0.4363, 0.958], ["O", 0.2331, 0.8924, 0.6351], ["O", 0.4686, 0.2518, 0.9528], ["O", 0.7082, 0.8005, 0.9222], ["O", 0.3006, 0.9332, 0.7175], ["O", 0.6111, 0.0953, 0.6418], ["Ti", 0.161, 0.8841, 0.538], ["Ti", 0.1356, 0.1896, 0.5057], ["Ti", 0.3001, 0.0365, 0.6652], ["O", 0.0127, 0.9246, 0.7205], ["Ti", 0.1342, 0.5559, 0.879], ["O", 0.2281, 0.3147, 0.4737], ["O", 0.9317, 0.7896, 0.6368], ["Ga", 0.2197, 0.7281, 0.8207], ["Ti", 0.5903, 0.2117, 0.693], ["Ti", 0.7153, 0.6129, 0.7554], ["Ti", 0.4922, 0.6908, 0.6609], ["Ti", 0.8073, 0.7381, 0.8392], ["O", 0.438, 0.2982, 0.5761], ["Ga", 0.8639, 0.3544, 0.7328], ["O", 0.2603, 0.2046, 0.9102], ["O", 0.8042, 0.9801, 0.7568], ["O", 0.5307, 0.3009, 0.7348], ["O", 0.1803, 0.7071, 0.8882], ["O", 0.9382, 0.9942, 0.4795], ["Ti", 0.0222, 0.9398, 0.8424], ["Ti", 0.8516, 0.076, 0.5134], ["Ti", 0.0158, 0.0659, 0.6955], ["O", 0.8321, 0.0359, 0.9241], ["Ti", 0.2412, 0.5775, 0.5947], ["O", 0.511, 0.2849, 0.6479], ["Ti", 0.4235, 0.5233, 0.8519], ["O", 0.9038, 0.3975, 0.8629], ["O", 0.5019, 0.5324, 0.6601], ["O", 0.8462, 0.3817, 0.4557], ["O", 0.9422, 0.1798, 0.7284], ["O", 0.0981, 0.2627, 0.6156], ["Ti", 0.6666, 0.9217, 0.7233], ["O", 0.5564, 0.7889, 0.5261], ["O", 0.8895, 0.2949, 0.9544], ["O", 0.5967, 0.0742, 0.7307], ["O", 0.2808, 0.4874, 0.8752], ["O", 0.6093, 0.6163, 0.456], ["O", 0.3363, 0.8963, 0.5468], ["O", 0.7061, 0.2513, 0.8982], ["O", 0.6803, 0.4265, 0.8334], ["O", 0.188, 0.711, 0.7631], ["O", 0.9951, 0.7993, 0.9453], ["O", 0.7819, 0.7633, 0.4925], ["O", 0.2113, 0.2718, 0.5457], ["Ga", 0.2308, 0.4763, 0.49], ["O", 0.4331, 0.983, 0.6235], ["O", 0.4094, 0.8398, 0.9771], ["O", 0.3809, 0.6856, 0.8257], ["Ga", 0.9645, 0.1828, 0.6059], ["O", 0.5428, 0.6041, 0.8831], ["O", 0.8394, 0.4566, 0.5456], ["Ga", 0.8971, 0.9387, 0.6055], ["O", 0.3774, 0.7035, 0.7014], ["O", 0.2177, 0.9354, 0.9455], ["Ti", 0.0992, 0.7782, 0.6236], ["O", 0.5201, 0.7973, 0.6129], ["O", 0.1563, 0.0442, 0.5264], ["O", 0.1265, 0.7379, 0.6797], ["O", 0.9497, 0.0551, 0.6437], ["Ga", 0.5191, 0.7544, 0.8012], ["O", 0.1578, 0.8749, 0.8273], ["O", 0.5391, 0.8696, 0.6878], ["O", 0.5631, 0.2143, 0.8211], ["O", 0.3781, 0.137, 0.7752], ["O", 0.108, 0.5925, 0.8226], ["Ti", 0.5877, 0.1163, 0.5089], ["O", 0.5525, 0.0999, 0.562]]}, "structure_after_r2scan": {"lattice_angstrom": [[11.336, 0.0, 0.0], [0.0, 11.336, 0.0], [0.0, 0.0, 32.635]], "sites_fractional": [["Ga", 0.0139, 0.0233, 0.4313], ["Ga", 0.2269, 0.2424, 0.4234], ["Ga", 0.0387, 0.5224, 0.4335], ["Ga", 0.2307, 0.7549, 0.4416], ["Ga", 0.4664, 0.96, 0.4252], ["Ga", 0.753, 0.2648, 0.4348], ["Ga", 0.495, 0.5293, 0.436], ["Ga", 0.7245, 0.7155, 0.4422], ["As", 0.1201, 0.3817, 0.3839], ["As", 0.3719, 0.1209, 0.3893], ["As", 0.118, 0.8739, 0.3923], ["As", 0.3663, 0.6369, 0.3901], ["As", 0.6089, 0.3756, 0.3954], ["As", 0.8693, 0.1309, 0.3907], ["As", 0.6308, 0.8638, 0.3927], ["As", 0.8775, 0.6249, 0.3971], ["Ga", 0.9946, 0.2484, 0.3455], ["Ga", 0.2449, 0.9949, 0.3469], ["Ga", 0.9945, 0.7476, 0.3486], ["Ga", 0.2569, 0.5059, 0.346], ["Ga", 0.501, 0.25, 0.3475], ["Ga", 0.7475, 0.9981, 0.3483], ["Ga", 0.5006, 0.747, 0.3473], ["Ga", 0.7486, 0.4959, 0.3513], ["As", 0.125, 0.125, 0.304], ["As", 0.375, 0.375, 0.304], ["As", 0.125, 0.625, 0.304], ["As", 0.375, 0.875, 0.304], ["As", 0.625, 0.125, 0.304], ["As", 0.875, 0.375, 0.304], ["As", 0.625, 0.625, 0.304], ["As", 0.875, 0.875, 0.304], ["Ga", 0.0, 0.0, 0.2605], ["Ga", 0.25, 0.25, 0.2605], ["Ga", 0.0, 0.5, 0.2605], ["Ga", 0.25, 0.75, 0.2605], ["Ga", 0.5, 0.0, 0.2605], ["Ga", 0.75, 0.25, 0.2605], ["Ga", 0.5, 0.5, 0.2605], ["Ga", 0.75, 0.75, 0.2605], ["As", 0.125, 0.375, 0.2171], ["As", 0.375, 0.125, 0.2171], ["As", 0.125, 0.875, 0.2171], ["As", 0.375, 0.625, 0.2171], ["As", 0.625, 0.375, 0.2171], ["As", 0.875, 0.125, 0.2171], ["As", 0.625, 0.875, 0.2171], ["As", 0.875, 0.625, 0.2171], ["Ga", 0.0, 0.25, 0.1737], ["Ga", 0.25, 0.0, 0.1737], ["Ga", 0.0, 0.75, 0.1737], ["Ga", 0.25, 0.5, 0.1737], ["Ga", 0.5, 0.25, 0.1737], ["Ga", 0.75, 0.0, 0.1737], ["Ga", 0.5, 0.75, 0.1737], ["Ga", 0.75, 0.5, 0.1737], ["As", 0.125, 0.125, 0.1303], ["As", 0.375, 0.375, 0.1303], ["As", 0.125, 0.625, 0.1303], ["As", 0.375, 0.875, 0.1303], ["As", 0.625, 0.125, 0.1303], ["As", 0.875, 0.375, 0.1303], ["As", 0.625, 0.625, 0.1303], ["As", 0.875, 0.875, 0.1303], ["Ga", 0.0076, 0.999, 0.0875], ["Ga", 0.2485, 0.2508, 0.0826], ["Ga", 0.9989, 0.499, 0.0848], ["Ga", 0.2515, 0.7456, 0.0865], ["Ga", 0.4961, 0.0003, 0.0881], ["Ga", 0.7518, 0.2538, 0.0871], ["Ga", 0.5018, 0.4948, 0.087], ["Ga", 0.7529, 0.7476, 0.0875], ["As", 0.1222, 0.3839, 0.0372], ["As", 0.3777, 0.1115, 0.0386], ["As", 0.1305, 0.875, 0.0429], ["As", 0.3783, 0.6176, 0.045], ["As", 0.6275, 0.3743, 0.0406], ["As", 0.8852, 0.1316, 0.0471], ["As", 0.6211, 0.8712, 0.0484], ["As", 0.8714, 0.6266, 0.0398], ["Ga", 0.9973, 0.248, 0.9968], ["Ga", 0.2991, 0.9377, 0.998], ["Ga", 0.9748, 0.7832, 0.0018], ["Ga", 0.2377, 0.5336, 0.9962], ["Ga", 0.5391, 0.2103, 0.0019], ["Ga", 0.7505, 0.0016, 0.0133], ["Ga", 0.5074, 0.7412, 0.0036], ["Ga", 0.7183, 0.5295, 0.9974], ["O", 0.5072, 0.5114, 0.568], ["O", 0.1565, 0.8146, 0.492], ["O", 0.6736, 0.1249, 0.9823], ["Ti", 0.6073, 0.3137, 0.8628], ["O", 0.942, 0.4158, 0.685], ["O", 0.0655, 0.0315, 0.8855], ["O", 0.6083, 0.6375, 0.9741], ["O", 0.7954, 0.6289, 0.8781], ["Ti", 0.9154, 0.3853, 0.5046], ["O", 0.744, 0.9455, 0.6763], ["O", 0.1249, 0.1341, 0.4496], ["O", 0.8621, 0.5672, 0.6426], ["O", 0.5083, 0.0039, 0.4798], ["O", 0.0955, 0.6013, 0.6237], ["Ti", 0.0128, 0.5733, 0.6773], ["O", 0.2031, 0.7516, 0.5782], ["Ga", 0.1589, 0.779, 0.9382], ["Ti", 0.4813, 0.3858, 0.5241], ["O", 0.9534, 0.662, 0.7267], ["Ga", 0.8913, 0.4294, 0.9186], ["O", 0.0455, 0.4628, 0.4885], ["O", 0.5014, 0.8942, 0.7705], ["Ti", 0.1613, 0.0838, 0.9262], ["Ti", 0.6083, 0.9312, 0.6396], ["Ti", 0.6892, 0.5044, 0.5603], ["O", 0.034, 0.8834, 0.5792], ["O", 0.6598, 0.7853, 0.8278], ["O", 0.8562, 0.301, 0.6131], ["Ti", 0.7057, 0.8145, 0.5368], ["O", 0.1828, 0.5956, 0.4518], ["O", 0.2352, 0.5306, 0.5433], ["O", 0.7241, 0.9812, 0.5239], ["O", 0.5669, 0.6331, 0.7664], ["O", 0.6714, 0.4396, 0.6125], ["Ti", 0.8482, 0.8831, 0.9285], ["Ti", 0.7838, 0.7032, 0.6258], ["O", 0.7393, 0.2862, 0.6881], ["Ti", 0.4661, 0.2764, 0.7843], ["O", 0.7521, 0.4788, 0.732], ["O", 0.4945, 0.2394, 0.4975], ["Ti", 0.4332, 0.022, 0.7436], ["O", 0.7646, 0.5095, 0.9421], ["Ti", 0.6686, 0.6427, 0.9159], ["O", 0.0853, 0.1395, 0.9687], ["O", 0.1693, 0.6703, 0.9787], ["O", 0.372, 0.8432, 0.4539], ["O", 0.8113, 0.6035, 0.8001], ["O", 0.3567, 0.6775, 0.6212], ["O", 0.8126, 0.2804, 0.784], ["O", 0.667, 0.6998, 0.6609], ["O", 0.7453, 0.8751, 0.5991], ["Ti", 0.4884, 0.4313, 0.6178], ["O", 0.7353, 0.1774, 0.4858], ["O", 0.8445, 0.8882, 0.988], ["O", 0.6346, 0.411, 0.517], ["Ti", 0.8692, 0.1255, 0.7752], ["O", 0.4737, 0.3805, 0.8855], ["O", 0.7297, 0.665, 0.5722], ["O", 0.9708, 0.0692, 0.8099], ["O", 0.3029, 0.4417, 0.6185], ["Ti", 0.8303, 0.4324, 0.8165], ["O", 0.1203, 0.5226, 0.7162], ["O", 0.9649, 0.4463, 0.773], ["O", 0.9001, 0.8542, 0.8701], ["Ti", 0.0567, 0.5771, 0.763], ["Ti", 0.358, 0.8398, 0.6014], ["O", 0.4257, 0.4197, 0.8081], ["O", 0.3114, 0.1583, 0.6207], ["O", 0.8954, 0.0781, 0.5703], ["Ti", 0.2417, 0.2924, 0.5991], ["Ti", 0.8024, 0.3974, 0.6489], ["O", 0.0378, 0.5018, 0.9165], ["O", 0.4171, 0.1145, 0.6927], ["O", 0.1642, 0.1088, 0.6839], ["Ga", 0.4366, 0.8718, 0.5043], ["O", 0.405, 0.476, 0.4832], ["Ti", 0.908, 0.8312, 0.7458], ["Ti", 0.2443, 0.7817, 0.715], ["O", 0.9352, 0.8083, 0.7974], ["O", 0.751, 0.7777, 0.7371], ["O", 0.9725, 0.2297, 0.5148], ["Ti", 0.3613, 0.3241, 0.9259], ["Ti", 0.4814, 0.1546, 0.609], ["Ga", 0.7746, 0.1781, 0.9406], ["O", 0.299, 0.4344, 0.9573], ["O", 0.2331, 0.8954, 0.6361], ["O", 0.4703, 0.2515, 0.9542], ["O", 0.7099, 0.7994, 0.9219], ["O", 0.3012, 0.9382, 0.7174], ["O", 0.6108, 0.0972, 0.6424], ["Ti", 0.1603, 0.8885, 0.5379], ["Ti", 0.1347, 0.1932, 0.506], ["Ti", 0.3016, 0.0399, 0.665], ["O", 0.0191, 0.9293, 0.7211], ["Ti", 0.1342, 0.558, 0.8782], ["O", 0.2307, 0.3147, 0.4743], ["O", 0.9299, 0.7906, 0.6375], ["Ga", 0.2211, 0.7304, 0.8204], ["Ti", 0.5904, 0.2141, 0.6932], ["Ti", 0.7164, 0.6173, 0.753], ["Ti", 0.4913, 0.692, 0.6612], ["Ti", 0.8046, 0.739, 0.8392], ["O", 0.439, 0.3007, 0.5765], ["Ga", 0.8678, 0.3567, 0.7328], ["O", 0.2616, 0.201, 0.9108], ["O", 0.8079, 0.9847, 0.7561], ["O", 0.5336, 0.3032, 0.7351], ["O", 0.1809, 0.7083, 0.8877], ["O", 0.9398, 0.9952, 0.4812], ["Ti", 0.0212, 0.9407, 0.8429], ["Ti", 0.8506, 0.0778, 0.5136], ["Ti", 0.0186, 0.0705, 0.6958], ["O", 0.8296, 0.0368, 0.9234], ["Ti", 0.2408, 0.5808, 0.5941], ["O", 0.5127, 0.2877, 0.6479], ["Ti", 0.4244, 0.5232, 0.8522], ["O", 0.9002, 0.3989, 0.8621], ["O", 0.4993, 0.5342, 0.66], ["O", 0.8437, 0.3833, 0.4568], ["O", 0.9472, 0.1853, 0.7289], ["O", 0.0961, 0.2656, 0.6167], ["Ti", 0.6695, 0.9257, 0.723], ["O", 0.5553, 0.792, 0.5273], ["O", 0.8902, 0.2945, 0.9541], ["O", 0.5992, 0.0771, 0.7313], ["O", 0.2804, 0.4908, 0.8739], ["O", 0.6106, 0.6163, 0.4575], ["O", 0.3361, 0.8977, 0.5474], ["O", 0.7052, 0.2576, 0.8994], ["O", 0.6775, 0.429, 0.8337], ["O", 0.1893, 0.7172, 0.7624], ["O", 0.9964, 0.8009, 0.9446], ["O", 0.7809, 0.7647, 0.4929], ["O", 0.2088, 0.2797, 0.5464], ["Ga", 0.2307, 0.4768, 0.4897], ["O", 0.4321, 0.9858, 0.6238], ["O", 0.4086, 0.8396, 0.9775], ["O", 0.382, 0.6856, 0.825], ["Ga", 0.9632, 0.1852, 0.6061], ["O", 0.541, 0.6036, 0.884], ["O", 0.8393, 0.4614, 0.5462], ["Ga", 0.8965, 0.9416, 0.6062], ["O", 0.3776, 0.7096, 0.7015], ["O", 0.2177, 0.9356, 0.9457], ["Ti", 0.0979, 0.7801, 0.6235], ["O", 0.5193, 0.7999, 0.6142], ["O", 0.1578, 0.0491, 0.5278], ["O", 0.125, 0.7404, 0.6793], ["O", 0.9505, 0.0577, 0.6446], ["Ga", 0.5181, 0.7553, 0.7999], ["O", 0.1568, 0.8758, 0.8277], ["O", 0.5409, 0.8774, 0.6884], ["O", 0.5659, 0.2138, 0.8212], ["O", 0.3786, 0.1386, 0.7754], ["O", 0.1093, 0.5952, 0.8216], ["Ti", 0.5874, 0.1175, 0.5089], ["O", 0.5513, 0.1008, 0.5625]]}, "definitions": "The barrier for holes is the channel's valence edge less the insulator's, and that for electrons is the insulator's conduction edge less the channel's. By our own rule, the glass's valence edge passes over one filled level for every 20 anions, which in oxides usually puts it 0.2 to 0.7 eV under the highest, and with nitrogen can put it further. Its conduction edge passes over up to as many empty levels that are spread over fewer than ten atoms.", "run_times": ["r²SCAN and HSE06 on the channel's crystal in our DFT code (8 atoms): 46 s on 16 vCPUs (Intel Xeon).", "melt, quench and vibrations of the glass with PET-MAD, 6 runs (116 atoms): 2,723 to 2,980 s each on 4 vCPUs (AMD EPYC).", "r²SCAN relaxation of the glass in our DFT code, 6 runs (116 atoms): 163 to 1,344 s each on 16 vCPUs (AMD EPYC).", "levels of the glass in our DFT code, once with HSE06 and twice with dielectric-dependent PBE0, 6 runs (116 atoms): 419 to 991 s each on 16 vCPUs (AMD EPYC, Intel Xeon).", "melt and quench of the insulator on the channel with PET-MAD, 10 runs (245 atoms): 866 to 1,186 s each on 16 vCPUs (Intel Xeon).", "r²SCAN relaxation of the stack in our DFT code, 10 runs (245 atoms): 267 to 731 s each on 16 vCPUs (Intel Xeon)."]}